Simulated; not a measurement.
{"formula": "SrZnPuO5", "space_group": "C2/c", "property": "electric field gradients and quadrupole couplings", "method": {"name": "r²SCAN+U (U = 1 eV on Pu)", "program": "dft", "known_error": "In our tests on 74 crystals, none a known magnet or with a U, 83 quadrupole couplings lay typically 10% from the measured ones, but small ones can be far off, and in four salts with nearly degenerate d orbitals Fe's Mössbauer splittings were mostly 1.6 to 3 times too large."}, "notes": ["The gradients are for atoms at rest. Vzz is the tensor's principal value of largest size. A coupling is the size of eQVzz/h, for the isotope's tabulated quadrupole moment Q (Stone, IAEA, INDC(NDS)-0833, 2021). A site's number counts its element's sites in the structure's order.", "Spin–orbit coupling is left out, which can move the gradients at and beside Pu. In our tests it moved some heavy elements' by next to nothing, and Bi's in Bi₂Se₃ by over half.", "The gradients are those of the magnetic state, whose order, uneven filling of the orbitals or slight distortion can give a site a gradient or an asymmetry that the structure's symmetry forbids. Where it makes a site's atoms differ, the largest is given. An NQR line leaves out the hyperfine field of that order, which would split it.", "The remaining notes are on the crystal's structure and ground state.", "With spin–orbit coupling a gap in r²SCAN+U is usually too narrow, so it needn't be nearer the real one than the gap without.", "r²SCAN+U can choose the wrong magnetic order, or give one to a crystal that really has none."], "caution": "The crystal's structure or ground state is in some doubt; see the notes after the results.", "values": {"sites": {"Sr": {"Vzz_1e21_V_per_m2": 12.3, "asymmetry": 0.24, "isotope": "87Sr", "quadrupole_coupling_size_MHz": 91.0, "highest_NQR_line_MHz": 15.1}, "Zn": {"Vzz_1e21_V_per_m2": 4.94, "asymmetry": 0.63, "Vzz_axis": "at 87° to its shortest bond (to O)", "isotope": "67Zn", "quadrupole_coupling_size_MHz": 14.6, "highest_NQR_line_MHz": 4.1}, "Pu": {"Vzz_1e21_V_per_m2": null}, "O1": {"Vzz_1e21_V_per_m2": 4.02, "asymmetry": 0.47, "isotope": "17O", "quadrupole_coupling_size_MHz": 2.49, "highest_NQR_line_MHz": 0.718}, "O2": {"Vzz_1e21_V_per_m2": 4.57, "asymmetry": 0.74, "isotope": "17O", "quadrupole_coupling_size_MHz": 2.83, "highest_NQR_line_MHz": 0.782}, "O3": {"Vzz_1e21_V_per_m2": 5.79, "asymmetry": 0.2, "isotope": "17O", "quadrupole_coupling_size_MHz": 3.59, "highest_NQR_line_MHz": 1.07}}}, "structure": {"cell": {"a": 7.109, "b": 9.568, "c": 7.982, "beta": 115.97}, "sites": [["Sr", "4e", 0, 0.3257, 0.25], ["Zn", "4e", 0, 0.6941, 0.25], ["Pu", "4a", 0, 0, 0], ["O", "4e", 0, 0.0701, 0.25], ["O", "8f", 0.0987, 0.2041, 0.596], ["O", "8f", 0.2009, 0.4506, 0.9039]], "relaxed_in": "r²SCAN+U (U = 1 eV on Pu)", "starting_structure": "a calculated one from the Alexandria database"}, "ground_state": {"method": "r²SCAN+U", "program": "dft", "energy_above_hull_meV_per_atom": 82, "magnetic_order": "antiferromagnetic"}, "notes_on_the_results": {"notes": ["In 10²¹ V/m², Vzz comes out as −29.4 (asymmetry 0.65) at Pu. That isn't given as a value, since the f shell may be partly filled, and this calculation can't be relied on for which of its orbitals are filled.", "The remaining notes are on the crystal's structure and ground state.", "The ground state's moments on plutonium are the spins alone, without the orbital moments that spin–orbit coupling brings. The real moments on plutonium, and their order, may be quite different, or they may vanish.", "The electrons with a U may settle in several states, and this is the lowest that a search found in this cell.", "The ground state's band edges weren't searched for again with spin–orbit coupling, so its gap with that may be too wide."]}, "run_times": {"this_property": ["r²SCAN+U single point with electric field gradients (32 atoms, 96 k-points, spin-polarised): 3.6 min on 16 vCPUs (Intel Xeon)."]}}